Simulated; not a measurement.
{"formula": "RbKSnS3", "space_group": "P-1", "property": "effective masses", "method": {"name": "r²SCAN+rVV10 without spin–orbit coupling or phonons, as the bare bands' conductivity masses, averaged over each edge's carriers at 300 K", "program": "The DFT code and BoltzTraP2 26.3.1", "known_error": "We have no test on bands as narrow as its holes', whose masses depend strongly on the functional, and whose real carriers often hop as small polarons, while in our tests the electrons' masses of 12 semiconductors were 8% off HSE06's."}, "notes": ["A carrier's mass is the harmonic mean over directions.", "The distance to the next band is the least at one k-point, among the states within 0.1 eV of the edge.", "Values are capped at 50 mₑ. A heavier mass is only rough, and the interpolation's noise can make it far too light.", "Coordinates of k are in the reciprocal axes of the conventional cell.", "The remaining notes are on the crystal's structure and ground state.", "The gap in r²SCAN+rVV10 is typically 20 to 30% too narrow, by our tests."], "structure": {"cell": {"a": 6.809, "b": 7.551, "c": 8.278, "alpha": 75.75, "beta": 72.46, "gamma": 66.35}, "sites": [["Rb", "2i", 0.1491, 0.4615, 0.1909], ["K", "2i", 0.416, 0.7942, 0.3706], ["Sn", "2i", 0.1452, 0.9335, 0.8041], ["S", "2i", 0.1375, 0.175, 0.5645], ["S", "2i", 0.2297, 0.0404, 0.0286], ["S", "2i", 0.3449, 0.6056, 0.7701]], "relaxed_in": "r²SCAN+rVV10", "starting_structure": "a calculated one from the Open Quantum Materials Database"}, "values": {"electron_mass_mₑ": 0.5, "electron_masses_by_direction_mₑ": {"at 12° from [10−1]": 0.43, "at 19° from the normal to the ac plane": 0.51, "at 9° from [111]": 0.59}, "electron_density_of_states_mass_mₑ": 0.48, "effective_density_of_conduction_states_at_300_K_per_cm3": 8.3e+18, "conduction_bottom_at": "Γ", "distance_to_the_next_conduction_band_eV": 0.33, "hole_mass_mₑ": 3.1, "hole_masses_by_direction_mₑ": {"at 3° from a": 1.2, "at 3° from the normal to the ab plane": 7.5, "at 6° from the normal to the ac plane": "over 50"}, "hole_density_of_states_mass_mₑ": 7.2, "effective_density_of_valence_states_at_300_K_per_cm3": 4.8e+20, "valence_top_at": "near k = (0.04, 0.23, 0.33)", "distance_to_the_next_valence_band_eV": 0.02}, "ground_state": {"method": "r²SCAN+rVV10", "program": "dft", "energy_above_hull_meV_per_atom": 0, "magnetic_order": "none"}, "notes_on_the_results": {"notes": ["Holes, whose edge lies at a point near k = (0.04, 0.23, 0.33): 1.24 mₑ at 3° from a, 7.50 at 3° from the normal to the ab plane and 62 at 6° from the normal to the ac plane, with a harmonic mean of 3.15. Their density-of-states mass, with all bands and valleys, is 7.19 mₑ. At the edge's own wavevector, the next band lies 0.17 eV lower. Among the states within 0.1 eV of the edge, that vertical distance falls to about 0.02 eV."]}, "run_times": {"this_property": ["r²SCAN+rVV10 single point with band energies, 5 runs (12 atoms, 36 k-points): from 13 s (bands at 74 k-points) to 32 s (bands at 320 k-points) on 16 vCPUs (Intel Xeon), summing to 1.9 min.", "r²SCAN+rVV10 single point with band energies (12 atoms, 36 k-points, bands at 1 k-point): 11 s on 4 vCPUs (Intel Xeon).", "BoltzTraP2, band interpolation and Boltzmann transport (12 atoms, 8 bands, 598 irreducible k-points): 7 s on 4 vCPUs (Intel Xeon).", "Together these used 32 vCPU-minutes."]}}